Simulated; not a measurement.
{"formula": "SrGa4S7", "space_group": "Pmn2_1", "property": "electric field gradients and quadrupole couplings", "method": {"name": "r²SCAN", "program": "dft", "known_error": "In our tests on 74 crystals, 83 quadrupole couplings of various elements lay typically 10% from the measured ones, and within 25% four times in five, though small ones can be far off."}, "notes": ["The gradients are for atoms at rest. Vzz is the tensor's principal value of largest size. A coupling is the size of eQVzz/h, for the isotope's tabulated quadrupole moment Q (Stone, IAEA, INDC(NDS)-0833, 2021). A site's number counts its element's sites in the structure's order.", "The remaining notes are on the crystal's structure and ground state.", "The gap in r²SCAN is typically 20 to 30% too narrow, by our tests."], "caution": "Some of these results are doubtful; see the notes after them.", "structure": {"cell": {"a": 14.914, "b": 6.259, "c": 5.973}, "sites": [["Sr", "2a", 0, 0.1143, 0], ["Ga", "4b", 0.1202, 0.6623, 0.3184], ["Ga", "4b", 0.2485, 0.179, 0.3318], ["S", "2a", 0, 0.8493, 0.4411], ["S", "4b", 0.1141, 0.3153, 0.4182], ["S", "4b", 0.1168, 0.7036, 0.9401], ["S", "4b", 0.2484, 0.1774, 0.941]], "relaxed_in": "r²SCAN", "starting_structure": "a calculated one from the Alexandria database"}, "values": {"sites": {"Sr": {"Vzz_1e21_V_per_m2": -2.77, "asymmetry": 0.18, "isotope": "87Sr", "quadrupole_coupling_size_MHz": 20.4, "highest_NQR_line_MHz": 3.39}, "Ga1": {"Vzz_1e21_V_per_m2": 4.11, "asymmetry": 0.52, "Vzz_axis": "towards a neighbouring S", "isotope": "69Ga", "quadrupole_coupling_size_MHz": 17.0, "highest_NQR_line_MHz": 8.87}, "Ga2": {"Vzz_1e21_V_per_m2": -6.98, "asymmetry": 0.35, "Vzz_axis": "at 25° to its shortest bond (to S)", "isotope": "69Ga", "quadrupole_coupling_size_MHz": 28.9, "highest_NQR_line_MHz": 14.7}, "S1": {"Vzz_1e21_V_per_m2": -11.2, "asymmetry": 0.69, "isotope": "33S", "quadrupole_coupling_size_MHz": 18.8, "highest_NQR_line_MHz": 10.1}, "S2": {"Vzz_1e21_V_per_m2": -10.9, "asymmetry": 0.68, "isotope": "33S", "quadrupole_coupling_size_MHz": 18.2, "highest_NQR_line_MHz": 9.78}, "S3": {"Vzz_1e21_V_per_m2": -10.0, "asymmetry": 0.85, "isotope": "33S", "quadrupole_coupling_size_MHz": 16.8, "highest_NQR_line_MHz": 9.34}, "S4": {"Vzz_1e21_V_per_m2": -8.14, "asymmetry": 0.04, "isotope": "33S", "quadrupole_coupling_size_MHz": 13.7, "highest_NQR_line_MHz": 6.83}}}, "ground_state": {"method": "r²SCAN", "program": "dft", "energy_above_hull_meV_per_atom": 37, "magnetic_order": "none"}, "notes_on_the_results": {"notes": ["By Löwdin's projections, Ga1's p orbital along the axis of Vzz holds 0.54 electrons, and the two across it 0.58 each on average; Ga2's p orbital along the axis of Vzz holds 0.60 electrons, and the two across it 0.53 each on average. These counts move charge from anions to cations, so they compare only between sites with like neighbours, and to about 0.03 electron. In our tests an imbalance of under 0.2 electron followed the gradient poorly.", "Where the asymmetry is near 1, Vzz's sign and axis say little."]}, "run_times": {"this_property": ["r²SCAN single point with electric field gradients (24 atoms, 80 k-points): 18 s on 16 vCPUs (AMD EPYC).", "r²SCAN single point (24 atoms, 80 k-points): 27 s on 16 vCPUs (AMD EPYC).", "Together these used 12 vCPU-minutes."]}}